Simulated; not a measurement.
{"formula": "RbZnBP2O8", "space_group": "P-1", "property": "phonon spectrum", "method": {"name": "harmonic phonons by finite displacements in r²SCAN", "program": "The DFT code for the forces and phonopy 4.13 for the interpolation, with our own scripts for the force constants and sums", "known_error": "In our tests of r²SCAN on insulators without moments, the highest optical frequency at Γ, without any longitudinal shift, was typically 1.3% from the measured one (91 crystals) and the entropy at 298 K 1.2% (62), with nine in ten within about 6 and 4%, but one soft polar mode was 30% too low."}, "notes": ["The force constants are from frozen waves at 8 distinct wavevectors, on a superlattice that is at least 14 Å across.", "The LO–TO splitting is from Born charges and ε∞ found by perturbation theory with r²SCAN.", "The optical frequencies at Γ are without the shift of the longitudinal modes.", "The sums over the modes are given whether or not the crystal survives to each temperature, and leave out anharmonicity and thermal expansion.", "An instability between the calculated wavevectors could be missed, as could a weak one to a uniform strain.", "The Debye temperature is that of a Debye spectrum with the same mean frequency, and can lie far from the usual one, which rests on the sound waves.", "The dispersion's lines are in the reciprocal axes of the conventional cell, and run from Γ up to the wave that doubles the primitive cell. A point with * is interpolated, which is least sure for the lowest branches, and can make a real mode imaginary. At ζ = 0 the longitudinal modes have their shift for that direction.", "Wavevectors q are in the reciprocal axes of the conventional cell.", "The remaining notes are on the crystal's structure and ground state.", "The gap in r²SCAN is typically 20 to 30% too narrow, by our tests."], "structure": {"cell": {"a": 7.46, "b": 7.632, "c": 7.855, "alpha": 118.78, "beta": 101.7, "gamma": 103.62}, "sites": [["Rb", "2i", 0.229, 0.3367, 0.0852], ["Zn", "2i", 0.3016, 0.7058, 0.7585], ["B", "2i", 0.2016, 0.9251, 0.4314], ["P", "2i", 0.0499, 0.2211, 0.4158], ["P", "2i", 0.465, 0.8877, 0.2234], ["O", "2i", 0.0519, 0.7515, 0.4225], ["O", "2i", 0.0935, 0.818, 0.7797], ["O", "2i", 0.095, 0.0127, 0.3353], ["O", "2i", 0.2379, 0.4206, 0.5201], ["O", "2i", 0.3036, 0.8139, 0.3005], ["O", "2i", 0.3356, 0.0967, 0.6467], ["O", "2i", 0.4118, 0.6993, 0.0009], ["O", "2i", 0.4808, 0.1006, 0.2484]], "relaxed_in": "r²SCAN", "starting_structure": "a measured one from the Crystallography Open Database"}, "values": {"has_imaginary_modes": false, "highest_frequency_cm-1": 1233, "optical_frequencies_at_gamma_cm-1": [50, 55, 62, 68, 75, 86, 90, 107, 117, 121, 127, 132, 139, 142, 148, 162, 171, 182, 183, 223, 236, 248, 258, 269, 280, 300, 328, 336, 345, 371, 377, 391, 401, 422, 441, 441, 463, 478, 495, 509, 510, 530, 530, 547, 564, 575, 580, 597, 601, 614, 621, 677, 703, 844, 850, 887, 930, 942, 965, 968, 972, 1004, 1023, 1027, 1041, 1059, 1088, 1106, 1111, 1125, 1133, 1137, 1175, 1183, 1191], "highest_longitudinal_frequency_at_gamma_cm-1": 1233, "frequencies_at_zone_boundary_cm-1": {"q = (0, 1/2, 0)": [32, 45, 46, 54, 57, 64, 67, 90, 90, 98, 98, 108, 115, 119, 135, 137, 139, 150, 163, 172, 178, 181, 226, 230, 240, 265, 278, 293, 305, 328, 337, 340, 368, 372, 394, 404, 426, 439, 443, 461, 479, 496, 506, 514, 529, 534, 544, 566, 579, 585, 597, 602, 617, 619, 676, 707, 847, 855, 895, 930, 947, 964, 968, 972, 1008, 1026, 1029, 1051, 1059, 1085, 1112, 1117, 1130, 1131, 1173, 1176, 1180, 1233], "q = (1/2, 1/2, 0)": [32, 44, 60, 61, 66, 72, 73, 83, 88, 95, 105, 108, 112, 122, 139, 142, 154, 156, 165, 170, 173, 183, 202, 229, 230, 249, 264, 288, 316, 323, 333, 364, 366, 388, 391, 398, 414, 424, 461, 479, 481, 491, 502, 524, 530, 537, 551, 559, 566, 577, 586, 600, 643, 657, 665, 681, 858, 879, 897, 903, 927, 966, 981, 992, 1008, 1012, 1040, 1076, 1078, 1092, 1099, 1114, 1126, 1133, 1136, 1184, 1190, 1214], "q = (1/2, 0, 0)": [39, 46, 60, 62, 73, 76, 79, 80, 82, 95, 99, 107, 119, 119, 129, 145, 151, 154, 157, 168, 182, 186, 208, 223, 232, 248, 278, 285, 309, 325, 331, 365, 366, 386, 392, 394, 422, 426, 460, 479, 483, 492, 510, 523, 534, 535, 544, 554, 568, 573, 590, 599, 646, 653, 673, 679, 850, 879, 898, 906, 931, 965, 982, 986, 1015, 1031, 1040, 1052, 1083, 1087, 1098, 1113, 1123, 1134, 1174, 1175, 1190, 1201], "q = (0, 0, 1/2)": [41, 47, 59, 59, 62, 68, 69, 80, 87, 91, 103, 110, 116, 125, 126, 139, 145, 153, 166, 169, 176, 188, 222, 224, 252, 264, 271, 281, 308, 328, 333, 343, 368, 376, 392, 398, 423, 444, 445, 463, 477, 507, 508, 518, 528, 530, 547, 563, 574, 580, 600, 601, 619, 621, 673, 708, 845, 853, 893, 931, 942, 964, 966, 974, 1005, 1035, 1042, 1057, 1058, 1088, 1106, 1116, 1125, 1148, 1167, 1180, 1190, 1207], "q = (1/2, 1/2, 1/2)": [43, 45, 53, 58, 67, 68, 84, 88, 93, 98, 104, 108, 119, 121, 125, 137, 138, 151, 158, 171, 177, 178, 196, 231, 242, 252, 278, 283, 315, 326, 329, 363, 366, 387, 391, 400, 416, 424, 457, 483, 483, 490, 515, 522, 527, 527, 555, 556, 567, 576, 586, 594, 649, 655, 665, 679, 860, 880, 898, 904, 927, 965, 983, 987, 1007, 1013, 1050, 1050, 1084, 1085, 1097, 1117, 1130, 1136, 1168, 1173, 1188, 1204], "q = (0, 1/2, 1/2)": [44, 47, 60, 62, 66, 72, 82, 83, 87, 92, 96, 109, 114, 119, 124, 140, 140, 151, 152, 167, 180, 184, 220, 233, 248, 267, 274, 298, 305, 329, 334, 337, 365, 373, 394, 400, 424, 438, 444, 465, 481, 504, 507, 516, 528, 532, 545, 568, 576, 585, 599, 600, 618, 621, 677, 706, 851, 856, 890, 927, 945, 965, 967, 975, 1007, 1036, 1036, 1053, 1080, 1104, 1106, 1114, 1123, 1141, 1158, 1187, 1195, 1196], "q = (1/2, 0, 1/2)": [45, 47, 52, 58, 60, 74, 78, 82, 85, 102, 108, 114, 117, 118, 126, 134, 136, 149, 158, 162, 181, 184, 206, 235, 242, 246, 273, 285, 314, 326, 333, 362, 363, 389, 393, 394, 422, 424, 454, 478, 480, 496, 520, 521, 525, 530, 547, 555, 569, 574, 590, 596, 647, 658, 663, 678, 852, 884, 898, 899, 932, 966, 978, 987, 1012, 1015, 1043, 1079, 1086, 1092, 1094, 1117, 1129, 1130, 1144, 1180, 1186, 1201]}, "dispersion_cm-1": {"(ζ, 0, 0)": {"ζ = 0": [0, 0, 0, 50, 58, 62, 68, 76, 90, 92, 107, 117, 121, 128, 134, 139, 142, 149, 162, 180, 182, 183, 223, 237, 253, 258, 269, 280, 301, 328, 336, 345, 371, 377, 391, 401, 423, 441, 443, 463, 478, 496, 510, 519, 530, 533, 547, 571, 575, 580, 601, 614, 621, 623, 677, 706, 844, 850, 887, 930, 958, 965, 968, 1004, 1008, 1027, 1041, 1054, 1059, 1089, 1106, 1119, 1125, 1133, 1167, 1180, 1183, 1208], "ζ = 1/4*": [25, 42, 48, 54, 57, 66, 73, 77, 89, 94, 108, 111, 118, 121, 131, 143, 147, 155, 163, 170, 177, 187, 215, 225, 245, 260, 275, 276, 303, 323, 336, 359, 367, 382, 388, 401, 417, 436, 453, 473, 479, 494, 505, 523, 533, 537, 545, 562, 572, 579, 589, 605, 633, 640, 676, 694, 847, 866, 884, 930, 939, 966, 972, 997, 1012, 1029, 1041, 1052, 1072, 1088, 1102, 1117, 1123, 1134, 1170, 1178, 1187, 1205], "ζ = 1/2": [39, 46, 60, 62, 73, 76, 79, 80, 82, 95, 99, 107, 119, 119, 129, 145, 151, 154, 157, 168, 182, 186, 208, 223, 232, 248, 278, 285, 309, 325, 331, 365, 366, 386, 392, 394, 422, 426, 460, 479, 483, 492, 510, 523, 534, 535, 544, 554, 568, 573, 590, 599, 646, 653, 673, 679, 850, 879, 898, 906, 931, 965, 982, 986, 1015, 1031, 1040, 1052, 1083, 1087, 1098, 1113, 1123, 1134, 1174, 1175, 1190, 1201]}, "(0, ζ, 0)": {"ζ = 0": [0, 0, 0, 50, 55, 62, 68, 85, 86, 90, 107, 117, 121, 129, 136, 139, 142, 148, 162, 175, 182, 190, 223, 237, 256, 258, 269, 280, 300, 328, 336, 345, 371, 377, 401, 403, 422, 441, 441, 463, 478, 495, 509, 510, 530, 532, 547, 564, 576, 580, 598, 601, 615, 621, 677, 706, 847, 850, 897, 930, 947, 965, 968, 972, 1004, 1025, 1027, 1052, 1059, 1089, 1106, 1112, 1125, 1133, 1172, 1183, 1186, 1233], "ζ = 1/4*": [19, 27, 45, 53, 60, 63, 67, 73, 88, 93, 109, 112, 117, 123, 129, 140, 144, 152, 164, 174, 181, 184, 223, 233, 243, 265, 277, 283, 302, 328, 336, 343, 369, 375, 398, 404, 424, 440, 443, 462, 478, 496, 508, 512, 530, 534, 545, 565, 577, 583, 597, 602, 616, 620, 677, 707, 846, 853, 896, 930, 947, 964, 968, 972, 1006, 1026, 1028, 1052, 1059, 1086, 1109, 1115, 1126, 1133, 1174, 1177, 1184, 1233], "ζ = 1/2": [32, 45, 46, 54, 57, 64, 67, 90, 90, 98, 98, 108, 115, 119, 135, 137, 139, 150, 163, 172, 178, 181, 226, 230, 240, 265, 278, 293, 305, 328, 337, 340, 368, 372, 394, 404, 426, 439, 443, 461, 479, 496, 506, 514, 529, 534, 544, 566, 579, 585, 597, 602, 617, 619, 676, 707, 847, 855, 895, 930, 947, 964, 968, 972, 1008, 1026, 1029, 1051, 1059, 1085, 1112, 1117, 1130, 1131, 1173, 1176, 1180, 1233]}, "(0, 0, ζ)": {"ζ = 0": [0, 0, 0, 50, 60, 62, 68, 79, 88, 90, 107, 117, 121, 128, 139, 140, 142, 152, 162, 176, 182, 184, 223, 244, 251, 258, 269, 280, 300, 328, 337, 345, 371, 377, 391, 401, 424, 441, 444, 463, 478, 502, 510, 513, 530, 531, 547, 564, 575, 580, 598, 601, 617, 621, 677, 707, 846, 850, 890, 930, 943, 965, 968, 974, 1004, 1027, 1035, 1059, 1079, 1089, 1106, 1111, 1125, 1133, 1174, 1183, 1191, 1209], "ζ = 1/4*": [27, 32, 52, 53, 65, 66, 69, 77, 84, 91, 105, 111, 115, 127, 133, 142, 144, 151, 162, 171, 183, 188, 220, 231, 250, 264, 272, 278, 304, 328, 335, 344, 369, 377, 392, 400, 424, 442, 445, 463, 477, 504, 509, 515, 529, 532, 547, 564, 574, 580, 599, 601, 617, 621, 676, 708, 846, 851, 892, 930, 942, 964, 967, 974, 1004, 1032, 1036, 1057, 1072, 1087, 1106, 1113, 1126, 1139, 1172, 1182, 1190, 1208], "ζ = 1/2": [41, 47, 59, 59, 62, 68, 69, 80, 87, 91, 103, 110, 116, 125, 126, 139, 145, 153, 166, 169, 176, 188, 222, 224, 252, 264, 271, 281, 308, 328, 333, 343, 368, 376, 392, 398, 423, 444, 445, 463, 477, 507, 508, 518, 528, 530, 547, 563, 574, 580, 600, 601, 619, 621, 673, 708, 845, 853, 893, 931, 942, 964, 966, 974, 1005, 1035, 1042, 1057, 1058, 1088, 1106, 1116, 1125, 1148, 1167, 1180, 1190, 1207]}}, "density_of_states": {"bin_width_cm-1": 100, "percent_of_modes": [13, 15, 8, 10, 8, 12, 6, 0, 4, 6, 8, 9, 1]}, "mean_frequency_cm-1": 520, "mean_frequency_by_element_cm-1": {"Rb": 66, "Zn": 189, "B": 838, "P": 652, "O": 546}, "debye_temperature_of_the_mean_frequency_K": 998, "widest_gap_cm-1": 134, "branch_groups": [{"branches": 36, "range_cm-1": [0, 405], "kinetic_energy_percent": {"O": 56, "Rb": 17, "Zn": 15, "P": 11}}, {"branches": 20, "range_cm-1": [414, 709], "kinetic_energy_percent": {"O": 77, "P": 17}}, {"branches": 22, "range_cm-1": [843, 1233], "kinetic_energy_percent": {"O": 57, "P": 22, "B": 21}}], "zero_point_energy_meV_per_atom": 96.7, "vibrational_free_energy_meV_per_atom": {"50 K": 96, "100 K": 94, "200 K": 85, "298 K": 69, "600 K": -8, "1000 K": -160}, "vibrational_entropy_J_per_K_mol_atoms": {"50 K": 2.2, "100 K": 5.8, "200 K": 12.3, "298 K": 17.7, "600 K": 30.7, "1000 K": 42.1}, "isochoric_heat_capacity_J_per_K_mol_atoms": {"50 K": 3.6, "100 K": 7.0, "200 K": 12.0, "298 K": 15.5, "600 K": 21.1, "1000 K": 23.3}, "isochoric_specific_heat_at_298_K_J_per_g_K": 0.573, "mean_on_site_force_constant_N_per_m": {"Rb": 26, "Zn": 199, "B": 492, "P": 1045, "O": 393}, "rms_displacement_along_one_axis_at_298_K_Å": {"Rb": 0.166, "Zn": 0.106, "B": 0.095, "P": 0.092, "O": 0.116}, "rms_displacement_along_one_axis_at_0_K_Å": {"Rb": 0.058, "Zn": 0.045, "B": 0.053, "P": 0.042, "O": 0.06}, "rms_displacement_by_axis_at_298_K_Å": {"Rb": {"a": 0.155, "b": 0.17, "c": 0.176}, "Zn": {"a": 0.107, "b": 0.107, "c": 0.101}, "B": {"a": 0.086, "b": 0.102, "c": 0.093}, "P": {"a": 0.088, "b": 0.096, "c": 0.086}, "O": {"a": 0.112, "b": 0.118, "c": 0.114}}}, "ground_state": {"method": "r²SCAN", "program": "dft", "energy_above_hull_meV_per_atom": 0, "magnetic_order": "none"}, "notes_on_the_results": {"notes": ["The zone's boundary is listed only where a wave doubles the cell. The softest mode there has 44% of its kinetic energy on Rb, 27% on O, 14% on Zn and 13% on P, and moves the atoms mostly along a. Rb moves furthest."]}, "run_times": {"this_property": ["r²SCAN single point, 352 runs: from 7 s (26 atoms, 4×4×4 k-mesh) to 78 s (52 atoms, 32 k-points) on 16 vCPUs, summing to 2.5 h.", "r²SCAN DFPT permittivity and Born charges with their ground state (26 atoms, 3×3×3 k-mesh, further k-points of its own for the field's response): 11 s on 16 vCPUs (AMD EPYC).", "phonopy, phonon spectrum and thermal properties from given force constants (26 atoms): 14 s on 4 vCPUs (AMD EPYC).", "phonopy, phonon density of states from given force constants (26 atoms): 6 s on 4 vCPUs (AMD EPYC).", "phonopy, phonon dispersion from given force constants (26 atoms): 1 s on 4 vCPUs (AMD EPYC).", "Together these used 40 vCPU-hours."]}}